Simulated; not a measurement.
{"formula": "Sc3SbO7", "space_group": "C222_1", "property": "electric field gradients and quadrupole couplings", "method": {"name": "r²SCAN", "program": "dft", "known_error": "In our tests on 74 crystals, 83 quadrupole couplings of various elements lay typically 10% from the measured ones, and within 25% four times in five, though small ones can be far off."}, "notes": ["The gradients are for atoms at rest. Vzz is the tensor's principal value of largest size. A coupling is the size of eQVzz/h, for the isotope's tabulated quadrupole moment Q (Stone, IAEA, INDC(NDS)-0833, 2021). A site's number counts its element's sites in the structure's order.", "Spin–orbit coupling is left out, which can move the gradients at and beside Sb. In our tests it moved some heavy elements' by next to nothing, and Bi's in Bi₂Se₃ by over half.", "The remaining notes are on the crystal's structure and ground state.", "The gap in r²SCAN is typically 20 to 30% too narrow, by our tests."], "caution": "Some of these results are doubtful; see the notes after them.", "structure": {"cell": {"a": 7.142, "b": 9.998, "c": 7.087}, "sites": [["Sc", "4a", 0.0268, 0, 0], ["Sc", "8c", 0.2326, 0.2635, 0.7546], ["Sb", "4a", 0.5009, 0, 0], ["O", "4b", 0, 0.1282, 0.25], ["O", "4b", 0, 0.5812, 0.25], ["O", "4b", 0, 0.857, 0.25], ["O", "8c", 0.1942, 0.3681, 0.0399], ["O", "8c", 0.2096, 0.3755, 0.4679]], "relaxed_in": "r²SCAN", "starting_structure": "a calculated one from the Alexandria database"}, "values": {"sites": {"Sc1": {"Vzz_1e21_V_per_m2": 4.16, "asymmetry": 0.88, "isotope": "45Sc", "quadrupole_coupling_size_MHz": 22.1, "highest_NQR_line_MHz": 4.34}, "Sc2": {"Vzz_1e21_V_per_m2": -2.9, "asymmetry": 0.81, "isotope": "45Sc", "quadrupole_coupling_size_MHz": 15.4, "highest_NQR_line_MHz": 3.07}, "Sb": {"Vzz_1e21_V_per_m2": 12.4, "asymmetry": 0.18, "Vzz_axis": "at 79° to its shortest bond (to O)", "isotope": "121Sb", "quadrupole_coupling_size_MHz": 163, "highest_NQR_line_MHz": 48.6}, "O1": {"Vzz_1e21_V_per_m2": -0.39, "asymmetry": 0.97, "isotope": "17O", "quadrupole_coupling_size_MHz": 0.241, "highest_NQR_line_MHz": 0.064}, "O2": {"Vzz_1e21_V_per_m2": -5.88, "asymmetry": 0.64, "isotope": "17O", "quadrupole_coupling_size_MHz": 3.64, "highest_NQR_line_MHz": 1.02}, "O3": {"Vzz_1e21_V_per_m2": -2.96, "asymmetry": 0.57, "isotope": "17O", "quadrupole_coupling_size_MHz": 1.83, "highest_NQR_line_MHz": 0.519}, "O4": {"Vzz_1e21_V_per_m2": 7.32, "asymmetry": 0.36, "isotope": "17O", "quadrupole_coupling_size_MHz": 4.53, "highest_NQR_line_MHz": 1.33}, "O5": {"Vzz_1e21_V_per_m2": 6.25, "asymmetry": 0.27, "isotope": "17O", "quadrupole_coupling_size_MHz": 3.87, "highest_NQR_line_MHz": 1.14}}}, "ground_state": {"method": "r²SCAN", "program": "dft", "energy_above_hull_meV_per_atom": 58, "magnetic_order": "none"}, "notes_on_the_results": {"notes": ["By Löwdin's projections, Sb's p orbital along the axis of Vzz holds 0.58 electrons, and the two across it 0.60 each on average. These counts move charge from anions to cations, so they compare only between sites with like neighbours, and to about 0.03 electron. In our tests an imbalance of under 0.2 electron followed the gradient poorly.", "Where the asymmetry is near 1, Vzz's sign and axis say little."]}, "run_times": {"this_property": ["r²SCAN single point with electric field gradients (22 atoms, 144 k-points): 30 s on 4 vCPUs (AMD EPYC).", "r²SCAN single point (22 atoms, 144 k-points): 54 s on 4 vCPUs (AMD EPYC).", "Together these used 5.6 vCPU-minutes."]}}